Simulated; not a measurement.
{"formula": "ScCo2B2", "space_group": "I4/mmm", "property": "relaxed structure and formation energy", "method": {"name": "r²SCAN", "program": "dft", "known_error": "On alloys and other crystals with few anions or none in our tests, it missed measured formation enthalpies by 0.05 eV per atom and volumes by 1.5% on average. Its competing phases and elements may have used one too. Put on one zero, their energies agreed within 0.13 meV per atom in nine of ten, but about one magnetic run in fifty ended in another state."}, "notes": ["A learned potential took the relaxation's first steps, and DFT finished it. No distortion of lower symmetry was looked for, except any that an order of spins or orbitals brings, so the crystal may be unstable against one.", "The hull is built from a list of measured and predicted phases of these elements, in the same method. Most of those were relaxed by a learned potential and then loosely by DFT, which in a few left the potential's cell as it was.", "In our tests the cohesive energies of 22 transition metals missed by 0.4 eV per atom on average, and a compound carries its elements' errors in proportion.", "The states at the Fermi level are averaged over about 0.1 eV.", "Our list of phases has no other structure of this formula, so none was compared.", "r²SCAN puts the magnetic metals Cr, Fe and Co too low in energy beside many of their compounds, so one that has been made can seem unstable, most of all where that element is among its competing phases. In our tests, the formation energies of CoSb, Co₂P, Zr₂Co, HfCo₂, FeGe, FeSi and Cr₃Si lay about 0.1 to 0.2 eV per atom above measured ones, but those of Pt's alloys with Cr or Fe (CrPt₃, FePt, FePt₃ and Fe₃Pt) lay about as far below."], "values": {"formation_energy_eV_per_atom": -0.562, "energy_above_hull_meV_per_atom": 0, "cohesive_energy_eV_per_atom": 5.73, "band_gap_eV": 0.0, "states_at_fermi_level_per_eV_per_atom": 0.36, "unenhanced_sommerfeld_coefficient_mJ_per_K2_per_mol_of_atoms": 0.85, "density_g_per_cm3": 6.07, "volume_Å3_per_atom": 10.1, "magnetic_order": "none", "dimensions_of_bonding": 3, "is_polar": false, "nearest_neighbours_Å": {"Co–B": 2.03, "Sc–B": 2.66}, "neighbours": {"Sc": "8 B at 2.66 Å, 8 Co at 2.73 Å and 4 Sc at 3.46 Å [2 more B at 3.16 Å]", "Co": "4 B at 2.03 Å, 4 Co at 2.45 Å and 4 Sc at 2.73 Å [CoB₄ tetrahedron, angles 106 to 117°]", "B": "4 Co at 2.03 Å, 1 B at 2.11 Å and 4 Sc at 2.66 Å"}, "lowest_mixture_of_other_formulas": [{"formula": "ScCo3B2", "space_group": "P6/mmm", "share_of_atoms": 0.8, "formation_energy_eV_per_atom": -0.461, "structure_is_from": "the Materials Project"}, {"formula": "ScB2", "space_group": "P6/mmm", "share_of_atoms": 0.2, "formation_energy_eV_per_atom": -0.903, "structure_is_from": "the Materials Project"}], "energy_above_that_mixture_meV_per_atom": -12}, "structure": {"cell": {"a": 3.46, "c": 8.437}, "sites": [["Sc", "2a", 0, 0, 0], ["Co", "4d", 0, 0.5, 0.25], ["B", "4e", 0, 0, 0.3749]], "relaxed_in": "r²SCAN", "before_relaxation": {"source": "a calculated one, made by putting other elements into a structure from the Materials Project or the Crystallography Open Database and relaxing it with the learned potential PET-OMat", "space_group": "I4/mmm", "cell": {"a": 3.477, "c": 8.45}, "sites": [["Sc", "2a", 0, 0, 0], ["Co", "4d", 0, 0.5, 0.25], ["B", "4e", 0, 0, 0.3797]]}}, "notes_on_the_results": {"notes": ["The formation energy is relative to hcp Sc (ferromagnetic in r²SCAN, unlike the real metal; the moments lower it by about 40 meV per atom), ferromagnetic fcc Co (lower in r²SCAN than its usual form) and α-rhombohedral B.", "The relaxed crystal is itself among the listed phases, one built by analogy with a form of YCo₂B₂.", "No lower state came from starting with parallel or opposed spins."]}, "run_times": {"relaxation_and_ground_state": ["The learned potential PET-OMat, first guess at the structure, which DFT may not use (5 atoms): 10 s on 4 vCPUs (AMD EPYC).", "r²SCAN single point, 11 runs: from 5 s (5 atoms, 200 k-points, spin-polarised) to 18 s (10 atoms, 300 k-points, spin-polarised, light settings) on 4 vCPUs, summing to 2.0 min.", "r²SCAN relaxation, 2 runs (5 atoms): 5 s (1,600 k-points, 4 steps) and 8 s (864 k-points, 6 steps) on 4 vCPUs.", "r²SCAN single point with band energies (5 atoms, 864 k-points, bands at 348 k-points): 5 s on 4 vCPUs (AMD EPYC 9R45).", "Together these used 9.8 vCPU-minutes."]}}